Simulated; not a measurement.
{"step": "Ru(tmm)(CO)* → Ru(tmm)* + CO*", "abbreviations": {"tmm": "trimethylenemethane, C4H6"}, "face": "RuAl(110)", "about": "Part of a network of reactions for the thermal atomic layer deposition of RuAl on itself. The slab was cut from the crystal at rev-vdW-DF2's lattice (a = 2.993 Å), and is 6.3 Å thick, with its lowest 50% of atoms held and Al and Ru outermost. In rev-vdW-DF2 its surface energy is 42% above that of the lowest face that was tried, (100), at chemical potentials midway between those of the film's equilibria with its two neighbouring solids. In rev-vdW-DF2's tests of this slab with Cl, CO and an adatom, a finer k-mesh than the energies' moved an energy of adsorption by up to 0.007 eV (0.4%), a wider cell (where the site was the same) by 0.01 eV (0.6%), and more held layers by 0.05 eV (2.7%), where the percentages are of those energies' mean size. The clean slab has no moment in rev-vdW-DF2, but r²SCAN+rVV10 has a magnetic state that is 1 meV an atom lower, which isn't used.", "method": "Plane-wave PAW DFT in our DFT code. rev-vdW-DF2 made the structures and vibrations, from starts that learned potentials proposed, and r²SCAN+rVV10, optB88-vdW and RPBE are single points on those structures. optB88-vdW is close kin to rev-vdW-DF2, so their agreement shows little, and RPBE has no dispersion, so it binds large fragments too weakly. A star marks what is adsorbed. Each fragment is alone in its cell on a clean face, where a film that grows is crowded and rough. Energies are electronic, with no zero-point energy unless they say so. The slab is Al32Ru32, with its lowest 32 atoms held, in a cell of 1.01 nm² by 25 Å, with a dipole correction. Its k-mesh is 2×2 shifted for structures and 3×3 for energies, which are extrapolated from a Gaussian smearing of 0.2 eV. Each energy had a search for lower electronic states. rev-vdW-DF2's also tested for a magnet, and the other methods have spin only where it found one. Wavenumbers are with the slab held still, so by the reduced mass the stretch of a bond to one of its atoms is too low, by up to about half where that atom is much the lighter. Reactants and products are each at their lowest found, and apart, from runs that aren't among those timed here. Atoms count as bonded within 1.22 times the sum of their covalent radii plus 0.1 Å, and hollows of different stacking aren't told apart.", "search": "The learned potential PET-MAD began 18 scans and 40 guesses with the bonds half made, and refined the lowest, which it also tried at 24 other places. Another learned potential climbed from 32 copies of the lowest tops. DFT tried 2 of the lowest paths, and a lower one may exist. Moves between sites and conformers are taken to be faster than the step. One calculator jumped between all these structures, which is the likely cause of any warning on its trajectory's energy.", "known_errors": ["Against 15 barriers of small molecules on Ru, Rh, Ir and NiAl, derived from measurements (three are those of functionals that match molecular beams, one of them RPBE), the mean absolute error was 0.41 eV (46% of the mean size) in rev-vdW-DF2, 0.50 (55%) in r²SCAN+rVV10, 0.35 (39%) in optB88-vdW and 0.16 (18%) in RPBE. On average rev-vdW-DF2 put the 7 from the gas 0.56 eV (77%) too low, the 5 splittings on the surface 0.29 eV (31%) too low and the 3 recombinations 0.28 eV (22%) too high. In rev-vdW-DF2, 29 differences between them of over 0.2 eV (0.87 on average) were 58% off, and 86% had the right sign. So rev-vdW-DF2 missed our pass mark (0.2 eV and 25%, with differences under 50% off and 85% right in sign). RPBE met it. Trends between faces are barely tested. No measured case had a halogen, a precursor or a large ligand, or was on Mo or a silicide.", "In all 26 whole reactions that were checked against tabulated enthalpies (of metal halides, carbonyls and RuO₄), all four methods put the way from the gaseous precursor to the film too far uphill, by a mean 1.6 to 1.9 eV a molecule (47% to 57% of the mean size). Their spread doesn't show this error, and how it's shared among the steps is unknown.", "A random 162 steps were searched again on PET-MAD alone, about three times as hard and from another seed. In rev-vdW-DF2 its top was over 0.1 eV lower (about 14% of a typical barrier) in 24, and that much higher in 11. Only 10 of the lower ones were converged saddles that lead to the products, and those were at most 0.5 eV lower.", "As a test of the program alone, VASP made r²SCAN+rVV10 single points on the same structures for 1099 steps of smaller fragments without spin. Its barriers differed from our DFT code's by a mean 0.004 eV (0.6% of their mean size), and by at most 0.03."], "outcome": "The top is a saddle that was converged on DFT's forces, with a negative curvature along its mode. DFT relaxations from its two sides gave the structures before and after it. Those could stop at 0.05 eV/Å, so either may be a shelf and no true minimum.", "top_above_the_reactants_eV": {"rev-vdW-DF2": 0.25, "r²SCAN+rVV10": 0.21, "optB88-vdW": 0.26, "RPBE": 0.27, "range": "0.06 eV, 24% of their mean size (0.05 eV without RPBE)"}, "reaction_energy_eV": {"rev-vdW-DF2": -0.2, "r²SCAN+rVV10": -0.19, "optB88-vdW": -0.2, "RPBE": -0.26, "range": "0.07 eV, 33% of their mean size (0.01 eV without RPBE)", "signs": "agree"}, "rates": {"about": "By transition-state theory, at kT/h over the highest in free energy of the top and the two sides, with no tunnelling, diffusion or count of equivalent paths. Where two fragments meet, a constant is per site, and is to be multiplied by both coverages. The adsorbate's atoms vibrate harmonically on a rigid slab, with imaginary modes and those under 50 cm⁻¹ raised to that, which understates the entropy of what is loosely bound.", "°C": [200, 300, 400], "forward": {"rev-vdW-DF2_zero_point_change_to_the_top_eV": -0.01, "rev-vdW-DF2_prefactor_over_the_top_at_300_°C_per_s": "3.4e+12", "log10_rate_constant_per_s": {"rev-vdW-DF2": [9.9, 10.4, 10.7], "r²SCAN+rVV10": [10.4, 10.8, 11.0], "optB88-vdW": [9.9, 10.3, 10.7], "RPBE": [9.7, 10.2, 10.6], "range": [0.7, 0.6, 0.4], "range_without_RPBE": [0.5, 0.5, 0.3]}}, "backward": {"rev-vdW-DF2_zero_point_change_to_the_top_eV": -0.01, "rev-vdW-DF2_prefactor_over_the_top_at_300_°C_per_s": "1.2e+12", "log10_rate_constant_per_s": {"rev-vdW-DF2": [7.4, 8.2, 8.8], "r²SCAN+rVV10": [7.9, 8.6, 9.2], "optB88-vdW": [7.3, 8.2, 8.7], "RPBE": [6.6, 7.5, 8.2], "range": [1.3, 1.1, 1.0], "range_without_RPBE": [0.6, 0.4, 0.5]}}}, "in_rev-vdW-DF2": {"apart": {"Ru(tmm)(CO)*": "Ru to 1 Al and 2 Ru; C to 1 Ru (×3); C to 2 Ru; H to 1 Ru", "Ru(tmm)*": "Ru to 2 Al and 2 Ru; C to 1 Ru (×2); C to 2 Ru; H to 1 Ru", "CO*": "C to 1 Ru"}, "along_the_path": {"before": {"eV_against_the_top_on_the_structures_mesh": -0.23, "parting_Ru1–C12_Å": 2.06, "bonded": "Ru to 1 Al and 2 Ru; C to 1 Ru (×3); C to 2 Ru; H to 1 Ru"}, "top": {"eV_against_the_top_on_the_structures_mesh": 0.0, "parting_Ru1–C12_Å": 2.86, "bonded": "Ru to 1 Al and 2 Ru; C to 1 Ru (×3); C to 2 Ru; H to 1 Ru"}, "after": {"eV_against_the_top_on_the_structures_mesh": -0.16, "parting_Ru1–C12_Å": 3.32, "bonded": "Ru to 1 Al and 2 Ru; C to 1 Ru (×2); C to 2 Ru; H to 1 Ru; C to 1 Al and 2 Ru"}}, "at_the_top": {"bonds_to_the_slab_Å": {"Ru1–Ru(s)": [2.3, 2.56], "Ru1–Al(s)": [2.47], "C2–Ru(s)": [2.22], "C5–Ru(s)": [2.14], "C6–Ru(s)": [2.28, 2.33], "H8–Ru(s)": [2.0], "C12–Ru(s)": [1.87]}, "own_bonds_Å": {"C2–C5": 1.44, "C5–C6": 1.46, "C6–H8": 1.15, "Ru1–C9": 2.03, "C5–C9": 1.5, "C12–O13": 1.18}, "bader_charge_e": -1.21, "bader_charges_e": {"Ru1": -0.2, "C2": -0.15, "C5": -0.07, "C6": -0.28, "C9": -0.21, "C12": 0.7, "O13": -1.14}, "work_function_eV": {"clean": 4.91, "with_it": 4.37}, "d_band_centre_of_the_bonded_atoms_when_clean_eV": -0.83, "largest_move_of_a_slab_atom_Å": 0.32, "wavenumbers_cm-1": "59i 67 97 106 138 156 198 238 308 324 333 350 396 406 446 469 514 571 744 757 823 914 977 995 1013 1030 1082 1257 1287 1324 1348 1434 1849 2433 2792 2858 2987 3003 3078", "structure_Å": "Ru1 0.00 0.00 1.81; C2 -4.29 0.54 2.36; H3 -5.13 1.14 2.70; H4 -4.34 -0.51 2.65; C5 -2.99 1.16 2.29; C6 -3.06 2.57 1.91; H7 -3.87 3.14 2.39; H8 -2.06 3.14 2.02; C9 -1.73 0.49 2.75; H10 -1.27 1.09 3.57; H11 -1.97 -0.52 3.14; C12 2.30 1.70 1.81; O13 2.70 2.04 2.86; Al(s) -1.14 1.17 -0.04; Ru(s) 1.58 1.16 0.17; Ru(s) -0.23 -1.39 0.00; Ru(s) -3.74 1.13 0.28; Ru(s) -2.03 3.55 0.06"}}, "run_times": ["a search for a fragment's poses with the learned potential PET-MAD (77 atoms): 405 s on 16 vCPUs (AMD EPYC).", "a search for a step's saddles with the learned potential PET-MAD (77 atoms): 1,153 s on 16 vCPUs (AMD EPYC).", "rev-vdW-DF2 search for a saddle and its ends in our DFT code, with the learned potential PET-MAD choosing the steps, 2 runs (77 atoms): 225 to 481 s each on 16 vCPUs (AMD EPYC, Intel Xeon).", "rev-vdW-DF2 relaxation of a slab in our DFT code (64 atoms): 22 s on 16 vCPUs (AMD EPYC).", "rev-vdW-DF2 single point on a slab in our DFT code, with a search for lower electronic states, 3 runs (64 to 77 atoms): 15 to 615 s each on 16 vCPUs (AMD EPYC, Intel Xeon).", "r²SCAN+rVV10 single point on a slab in our DFT code, with a search for lower electronic states, 2 runs (64 to 77 atoms): 96 to 202 s each on 16 vCPUs (AMD EPYC, Intel Xeon).", "optB88-vdW single point on a slab in our DFT code, with a search for lower electronic states, 2 runs (64 to 77 atoms): 29 to 41 s each on 16 vCPUs (AMD EPYC).", "RPBE single point on a slab in our DFT code, with a search for lower electronic states, 2 runs (64 to 77 atoms): 24 to 27 s each on 16 vCPUs (AMD EPYC).", "searches for saddles and their ends with a learned potential, and not DFT (77 atoms): 24 s on one shared H100.", "rev-vdW-DF2 force constants of an adsorbate by finite differences in our DFT code, 3 runs (77 atoms): 497 to 728 s each on 16 vCPUs (Intel Xeon)."]}